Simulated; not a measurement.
{"formula": "TbPO4", "space_group": "P2_1/c", "property": "Bader charges", "method": {"name": "r²SCAN, with Bader's analysis of the density", "program": "our DFT code", "known_error": "In our tests on ten compounds of lanthanides with 4f in the core, our DFT code's charge on the lanthanide was 0.03 to 0.08 e higher than VASP's, and no other element's differed by more."}, "notes": ["A Bader charge is not an oxidation state: in a salt it's usually smaller, and in an alloy it also counts how the atoms share the space.", "Our own script averages the atoms' charges, and gives any maximum of the density on a bond between two like atoms of a non-metal or metalloid to those atoms.", "The remaining notes are on the crystal's structure and ground state.", "A real form can lie above another if it is made at high pressure or temperature. DFT can also misrank two forms, as r²SCAN puts rutile above anatase, and hcp Co above bcc.", "Tb is calculated as trivalent, with its 4f electrons held in the core, so their moment and levels are left out. Its PAW file is pslibrary's, regenerated with an added f projector that was set by agreement with VASP.", "Tb's filled 4f level can really lie above the anions' bands, and narrow the gap greatly.", "The gap in r²SCAN is usually too narrow, unless a real 4f level lies inside it."], "values": {"mean_charges_e": {"Tb": 2.33, "P": 3.88, "O": -1.55}, "mean_basin_volumes_Å3": {"Tb": 13.4, "P": 2.7, "O": 13.1}}, "structure": {"cell": {"a": 6.286, "b": 6.796, "c": 7.929, "beta": 126.08}, "sites": [["Tb", "4e", 0.1871, 0.1533, 0.282], ["P", "4e", 0.3111, 0.6607, 0.1982], ["O", "4e", 0.1196, 0.6626, 0.6154], ["O", "4e", 0.1826, 0.5016, 0.2487], ["O", "4e", 0.344, 0.6001, 0.0279], ["O", "4e", 0.4056, 0.2092, 0.1188]], "relaxed_in": "r²SCAN", "starting_structure": "a calculated one from the Materials Project"}, "ground_state": {"method": "r²SCAN", "program": "our DFT code", "energy_above_hull_meV_per_atom": 29, "magnetic_order_without_4f_moments": "none"}, "notes_on_the_results": {"notes": ["The remaining notes are on the crystal's structure and ground state.", "The crystal lies 29 meV per atom above another structure of this formula, a measured one (COD 9001655) in space group I4_1/amd."]}, "run_times": {"this_property": ["Our DFT code, r²SCAN single point with Bader charges (24 atoms, 144 k-points): 23 s on 16 vCPUs (AMD EPYC)."]}}